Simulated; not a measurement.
{"formula": "CaGe(BO3)2", "space_group": "R-3", "property": "point defect", "of": {"defect": "Li on Ca's site"}, "method": {"name": "r²SCAN supercell at one k-point, searched from several starting structures in PBEsol, corrected for its size, and set against HSE06's band edges", "program": "VASP 6.6.1, with our DFT code for the band edges and the permittivity, and pydefect 0.10.1 for the correction", "known_error": "Twenty-four acceptors' levels were 0.26 eV from measured ones on average, and mostly too deep, and localised holes were up to 0.8 eV too deep; formation energies were 0.5 eV off for Schottky and Frenkel pairs, nearly all in halides, and a like calculation of neutral oxygen vacancies was 0.8 eV off."}, "notes": ["Charges from +1 to −1 were calculated, in a supercell of 110 atoms whose images lie 10.8 Å apart. There, at one mean-value k-point, away from Γ, VASP relaxed eleven defect structures with PBEsol, and then, with r²SCAN, the best at each charge that the defect held. A relaxation stops, often at its first step in the second functional, once it is predicted to gain under 4 meV more in the first or 8 meV in the second, and that gain is counted. One that runs out of steps may have up to 50 meV left. The size correction (after Kumagai and Oba) uses a static permittivity of 7.5 to 9.4 by axis.", "The remaining notes are on the crystal's structure and ground state.", "The gap in r²SCAN is typically 20 to 30% too narrow, by our tests."], "caution": "Some of these results are doubtful; see the notes after them.", "values": {"host_band_gap_eV": 6.7, "stable_charges": [0, -1], "further_charges_may_be_stable": true, "transition_levels": [{"charges": "0/-1", "above_valence_band_eV": 1.66, "below_conduction_band_eV": 5.04, "kind": "hole localised at the defect"}], "formation_energy_with_fermi_level_at_valence_band_top_eV": {"+1": 2.96, "0": 2.23, "-1": 3.89}, "formation_energy_with_fermi_level_in_mid_gap_eV": 0.54, "growth_for_these_energies": {"favours_the_defect": "most", "chemical_potentials_from_elements_at_0_K_eV": {"Li": -3.27, "Ca": -6.42}, "in_equilibrium_with": ["the phases into which the crystal would decompose, in its place", "O₂ gas at 1000 K and 1 bar", "solid GeO₂ from the Materials Project", "solid Ca₂B₆O₁₁ from the Materials Project", "solid Ca₁₀Ge₁₆B₆O₅₁ from the Materials Project", "solid LiGeBO₄ from the Materials Project"]}, "unpaired_electrons": {"0": 1, "-1": 0}, "capture_of_a_carrier": {"charge_before": 0, "captures": "electron", "zero_phonon_line_eV": 5.04, "relaxation_energy_eV": 1.45, "mean_phonon_energy_meV": 89, "huang_rhys_factor": 16.2, "classical_barrier_to_nonradiative_capture_eV": 2.22, "emission_peak_if_radiative_eV": 3.59, "emission_width_at_300_K_eV": 0.88}}, "structure": {"cell": {"a": 4.708, "c": 15.637}, "sites": [["Ca", "3a", 0, 0, 0], ["Ge", "3b", 0, 0, 0.5], ["B", "6c", 0, 0, 0.2335], ["O", "18f", 0.0207, 0.4013, 0.9042]], "relaxed_in": "r²SCAN", "starting_structure": "a calculated one, made by putting other elements into a structure from the Materials Project or the Crystallography Open Database and relaxing it with the learned potential PET-OMat"}, "ground_state": {"method": "r²SCAN", "program": "our DFT code", "energy_above_hull_meV_per_atom": 6, "magnetic_order": "none"}, "notes_on_the_results": {"notes": ["Aligned by the mean electrostatic potential, HSE06's valence-band top lies 0.87 eV below r²SCAN's, and its conduction-band bottom 0.34 eV above r²SCAN's, whose gap is 5.49 eV with the supercell's settings. Unless it is said below, a deep level stays put while those edges move, so its depth changes by that edge's shift.", "At the level (0/−1) the hole is localised on a single O (one with 1 B, 1 Ge and 1 Li neighbours). Its energy is taken from the orbital that it empties, in the distorted cell with that orbital filled, since r²SCAN would spread it out, and moves with the valence-band top from r²SCAN to HSE06. It isn't known whether the defect can turn positive, since no starting structure put a second hole into the first one's distortion.", "At a charge of −1, it has 6 O at 2.31 to 2.36 Å, where Ca had 6 O at 2.37 Å. At a charge of 0 the defect has the localised hole. 73% of its orbital is on one O, with 12% on another O nearby. The first O's bond to B, of 1.37 Å, lengthens by 0.03 Å, its bond to Ge, of 1.88 Å, lengthens by 0.18 Å, and its bond to Li, of 2.31 Å, lengthens by 0.53 Å. The O moves 0.22 Å relative to those neighbours.", "At a charge of +1 it or the atoms near it can rearrange, but the best such structure that was found misses being stable by 0.74 eV where it comes nearest: it has 4 O at 2.00 to 2.31 Å, where Ca had 6 O at 2.37 Å (of which 2 O are now 2.70 to 2.79 Å away), and lies 0.5 Å off the site, and one O atom has moved 0.8 Å off its site.", "These energies put the crystal 6 meV per atom above its competing phases of other formulas, which is within the functional's error, so it is taken as level with them, which narrows the chemical potentials' range or fixes them.", "At a charge of 0 the defect can capture an electron from the conduction-band bottom, which frees 5.04 eV. The atoms then move, by 2.6 amu^½ Å in mass-weighted distance, and give 1.45 eV to phonons, so the emission peaks at 3.59 eV. Of that relaxation, 0.37 eV is the correction for the cell's size, mostly for the ions' polarisation beyond it. The motion and its forces are only those within the cell. By the forces that set off that motion, the phonons' mean energy is 89 meV, and so the Huang–Rhys factor is 16. That makes the band 0.85 eV wide at half its height in the cold, and 0.88 eV at 300 K. The two states' parabolas cross 2.2 eV up, which is the classical barrier to capture without light. Any error in HSE06's gap passes into these energies. Stiff modes rule the phonons' mean energy, so the Huang–Rhys factor is a lower bound. The electron is taken from its band's edge, though by this method it first traps itself in this crystal, by 0.91 eV, which would lower the zero-phonon line by as much. In our tests in GaN, this method's emission peaks were 0.15 to 0.9 eV too low.", "By this method a hole also traps itself in the perfect crystal, by 0.85 eV, so no more than the rest of its depth binds it to the defect.", "O₂ is taken as no richer than at 1000 K and 1 bar, and all else is at 0 K. With the Fermi level less than 2.81 eV below the conduction-band bottom its energy is below zero, so it would form until it had pushed the Fermi level back.", "Only the nearest neighbours are listed, so longer bonds may be left out. HSE06 often makes so wide a gap too narrow, by a few tenths of an eV or, in the widest, by over 2 eV, so levels may lie further from one edge or both than is given, and one just inside the true gap may be missed. The edges' error also passes into the formation energies of charged states, and of those with a shallow or localised carrier."]}, "run_times": {"this_property": ["Our DFT code, r²SCAN single point (10 atoms, 100 k-points): 3 s on 4 vCPUs (Intel Xeon 6975P-C).", "Our DFT code, HSE06 single point with band energies (10 atoms, 4×4×4 k-mesh, bands at 1 k-point): 20 s on 16 vCPUs (Intel Xeon).", "Our DFT code, r²SCAN single point with band energies (10 atoms, 196 k-points, bands at 4 k-points): 4 s on 4 vCPUs (AMD EPYC).", "Our DFT code, r²SCAN DFPT Γ-point phonons, permittivity and Born charges with their ground state (10 atoms, 100 k-points, further k-points of its own for the field's response): 17 s on 4 vCPUs (Intel Xeon 6975P-C).", "pydefect, finite-size charge corrections, 14 runs: 2 to 4 s each on 4 vCPUs (AMD EPYC), summing to 42 s.", "Its runs, timed or not, include those on the perfect crystal, and any on an element, but not those behind its hull of competing phases."]}}